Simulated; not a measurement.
{"formula": "CdZnS2", "space_group": "Pmc2_1", "property": "point defect", "of": {"defect": "Zn on Cd's site"}, "method": {"name": "HSE06 supercell at one k-point, with the atoms held where r²SCAN left them after a search in PBEsol, and corrected for its size", "program": "VASP 6.6.1, with our DFT code for the band gap and the permittivities, and pydefect 0.10.1 for the correction", "known_error": "This sort of defect wasn't checked systematically, but donors' levels deeper than 0.1 eV were 0.3 eV from measured ones on average, and anion vacancies' 0.5 eV."}, "notes": ["Charges from +2 to −2 were calculated, in a supercell of 48 atoms whose images lie 9.5 Å apart. There, at one mean-value k-point, away from Γ, VASP relaxed 17 defect structures with PBEsol, and then, with r²SCAN, the best at each charge that the defect held. A relaxation stops, often at its first step in the second functional, once it is predicted to gain under 4 meV more in the first or 8 meV in the second, and that gain is counted. One that runs out of steps may have up to 50 meV left. The size correction (after Kumagai and Oba) uses a static permittivity of 8.6 to 9.1 by axis.", "VASP then ran HSE06 on one of the defect's structures and on the perfect cell, with the atoms held. Those are the states that were stable in r²SCAN or might become so, and the hybrid hasn't tested any other charge. The valence-band top is the perfect cell's highest level, moved by r²SCAN's step from its k-point to the true top, and the gap of 2.6 eV is HSE06's by our DFT code.", "An electron that might trap itself beside it wasn't sought. Only the nearest neighbours are listed, so longer bonds may be left out.", "The remaining notes are on the crystal's structure and ground state.", "The gap in r²SCAN is typically 20 to 30% too narrow, by our tests."], "caution": "Some of these results are doubtful; see the notes after them.", "structure": {"cell": {"a": 3.951, "b": 6.937, "c": 6.516}, "sites": [["Cd", "2a", 0, 0.1718, 0], ["Zn", "2b", 0.5, 0.338, 0.4961], ["S", "2a", 0, 0.1803, 0.3903], ["S", "2b", 0.5, 0.3533, 0.8548]], "relaxed_in": "r²SCAN", "starting_structure": "a calculated one from the Alexandria database"}, "values": {"host_band_gap_eV": 2.62, "stable_charges": [0], "transition_levels": []}, "ground_state": {"method": "r²SCAN", "program": "our DFT code", "energy_above_hull_meV_per_atom": 13, "magnetic_order": "none"}, "notes_on_the_results": {"notes": ["The defect is neutral at every Fermi level, with no level found in the gap. No positive state was found to be stable in the gap. No negative state was found to be stable in the gap.", "Counting from the valence-band top, the study from r²SCAN's energies, in the same gap, has no level in the gap.", "At a charge of 0, it has 4 S at 2.38 Å, where Cd had 4 S at 2.54 Å.", "HSE06 often makes so wide a gap too narrow, by a few tenths of an eV or, in the widest, by over 2 eV, so levels may lie further from one edge or both than is given, and one just inside the true gap may be missed.", "Another form of this crystal is 5 meV per atom lower, so this one may be unstable to a distortion that this supercell can't hold."]}, "run_times": {"this_property": ["Our DFT code, r²SCAN single point (8 atoms, 54 k-points): 10 s on 4 vCPUs (AMD EPYC).", "Our DFT code, HSE06 single point (8 atoms, 54 k-points): 39 s on 16 vCPUs (AMD EPYC).", "Our DFT code, r²SCAN single point with band energies (8 atoms, 108 k-points, bands at 4 k-points): 12 s on 4 vCPUs (AMD EPYC).", "Our DFT code, r²SCAN DFPT Γ-point phonons, permittivity and Born charges with their ground state (8 atoms, 90 k-points, further k-points of its own for the field's response): 36 s on 16 vCPUs (AMD EPYC).", "pydefect, finite-size charge corrections, 14 runs: 2 to 3 s each on 4 vCPUs (Intel Xeon), summing to 30 s.", "Its runs, timed or not, include those on the perfect crystal, and the semilocal search for the defect's structures."]}}